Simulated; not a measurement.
{"formula": "BaBiBSe4", "space_group": "P2_1/m", "property": "refractive index and optical absorption", "method": {"name": "r²SCAN with spin–orbit coupling, by independent particles, with the shift that would give HSE06's gap without the coupling, and without excitons, local fields or phonons", "program": "dft", "known_error": "In our tests it missed 15 measured gaps of compounds of Tl, Pb or Bi by 0.4 eV on average, mostly too low, and eight refractive indices were 4% too high."}, "notes": ["Each transition is smeared by 0.1 eV, which limits how well an onset is placed.", "Local fields, which are strong in a molecule or a molecular ion, would lower the index most along its bonds, and can halve the birefringence.", "The remaining notes are on the crystal's structure and ground state.", "Without spin–orbit coupling, the gap in r²SCAN+rVV10 of a compound of Pb, Bi or Po can be far wider than the real one, as it is in PbTe and Bi₂Te₃.", "With spin–orbit coupling a gap in r²SCAN+rVV10 is usually too narrow, so it needn't be nearer the real one than the gap without."], "caution": "Some of these results are doubtful; see the notes after them.", "structure": {"cell": {"a": 6.606, "b": 6.713, "c": 8.621, "beta": 108.46}, "sites": [["Ba", "2e", 0.2136, 0.25, 0.4286], ["Bi", "2e", 0.2605, 0.25, 0.9582], ["B", "2e", 0.707, 0.25, 0.8086], ["Se", "2e", 0.8906, 0.25, 0.0549], ["Se", "2e", 0.8985, 0.25, 0.6555], ["Se", "4f", 0.4911, 0.5062, 0.2372]], "relaxed_in": "r²SCAN+rVV10", "starting_structure": "a calculated one from the Alexandria database"}, "values": {"refractive_index_at_long_wavelengths": 3.09, "electronic_permittivity": 9.52, "refractive_index_at_589_nm": 3.98, "refractive_index_at_589_nm_by_polarisation": {"along b": 3.93, "perpendicular to the ab plane": 3.85, "along a": 4.23}, "birefringence_at_long_wavelengths": 0.09, "birefringence_at_589_nm": 0.381, "abbe_number": null, "onset_of_direct_absorption_at_1_per_μm_eV": 1.73, "onset_above_band_gap_eV": 0.26, "onset_of_direct_absorption_at_10_per_μm_eV": 1.94, "direct_absorption_at_589_nm_per_μm": 23, "efficiency_of_an_ideal_solar_cell_0.5_μm_thick_by_direct_absorption_percent": 24.2}, "ground_state": {"method": "r²SCAN+rVV10", "program": "dft", "energy_above_hull_meV_per_atom": 42, "magnetic_order": "none"}, "notes_on_the_results": {"notes": ["Every transition is moved up by 0.34 eV, which without the coupling would make the least direct gap 1.89 eV, as in HSE06. The coupling narrows r²SCAN's least direct gap by 0.29 eV, to 1.25 eV, which the shift makes 1.60 eV. It narrows r²SCAN's band gap by 0.34 eV, and the same change turns the 1.81 eV in HSE06 into 1.47 eV.", "The absorption at 589 nm is rough: near that height above the edge, a sum on this k-mesh without the coupling is up to 30% off the converged absorption. The absorption that is given below without the coupling is the converged one.", "Some polarisation reaches 1 per μm at 1.65 eV, and at 1.80 eV all of them do, a spread of 0.15 eV. The first polarisation lies along b and the last at 29° from c, 90° apart.", "Up to 9 eV, the mean ε₂, smoothed by 0.1 eV, has peaks of 8.8 at 2.6 eV and 9.9 at 4.8 eV.", "Light of 589 nm lies above the direct gap, so the index there is the real part of a complex one, which we haven't tested and which can change fast with the wavelength. The mean index doesn't rise from 656 nm to 486, where it is 4.09 and 3.39, so it has no Abbe number.", "Sunlight (AM1.5G) offers 30.1 mA/cm² above the band gap of 1.47 eV, of which a film 500 nm thick on a mirror, with no reflection at its front, absorbs 22.6 by direct transitions. With only the radiative loss of a perfect absorber with that gap, a film's efficiency would be 24.2%.", "Without the coupling, by the same functional and shift, absorption would reach 1 per μm at 2.17 eV, which is 0.36 eV above its band gap of 1.81 eV; the spread between polarisations would be 0.48 eV; at 589 nm the absorption would be 0.52 per μm and the index 3.52; a film's efficiency would be 17.6%."]}, "run_times": {"this_property": ["r²SCAN single point (14 atoms, 24 k-points): 12 s on 4 vCPUs (AMD EPYC).", "r²SCAN single point (14 atoms, 120 k-points): 11 s on 16 vCPUs (AMD EPYC).", "r²SCAN single point with band energies, 2 runs (14 atoms, 24 k-points): 14 s (bands at 67 k-points) and 16 s (bands at 85 k-points) on 16 vCPUs (AMD EPYC).", "r²SCAN single point with band energies (14 atoms, 24 k-points, bands at 17 k-points): 17 s on 4 vCPUs (AMD EPYC).", "HSE06 single point with band energies (14 atoms, 54 k-points, bands at 11 k-points): 33 s on 32 vCPUs (AMD EPYC).", "r²SCAN+SOC single point with band energies (14 atoms, 24 k-points, with a search for the band edges over many further k-points): 17 s on 16 vCPUs (AMD EPYC).", "r²SCAN+SOC single point with independent-particle optics (14 atoms, 72 k-points, 576-point k-mesh for the optics, 336 bands): 9.9 min on 16 vCPUs (AMD EPYC).", "r²SCAN single point with independent-particle optics (14 atoms, 72 k-points, 576-point k-mesh for the optics, 168 bands): 46 s on 16 vCPUs (AMD EPYC).", "r²SCAN single point with independent-particle optics (14 atoms, 54 k-points, 168 bands, k·p interpolation between the k-points): 1.8 min on 4 vCPUs (AMD EPYC).", "Together these used 3.5 vCPU-hours."]}}